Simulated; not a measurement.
{"subject": "Diffusion of one W adatom on Cu(100) with Ag in a quarter of its top layer", "series": ["Adatoms on Cu(100) with Ag in a quarter of its top layer, in which the adatom changes", "W adatoms on Cu(100), with a solute in a quarter of its top layer, in which the solute changes"], "substrate": "The cell has Ag₄Cu₇₆ and one adatom, in 10.07 × 10.07 Å at 90°, and is 22.6 Å high. It was cut from the fcc crystal (a = 3.561 Å in r²SCAN+rVV10), with close-packed rows along x, and its lowest 32 atoms are held. The added element's arrangement is a chosen model, p(2×2), and wasn't compared with others, such as mixed, clustered or misfitted ones. The clean slab was relaxed in each semilocal method, also from one random shake, which found nothing lower by over 0.02 eV. No other reconstruction was tried, whatever the real face does.", "method": {"r²SCAN+rVV10": "Plane-wave PAW in the DFT code, with a cutoff of 450 eV (the middle of a smooth one), 3 × 3 k-points centred on Γ, Gaussian smearing of 0.15 eV extrapolated to zero, and a dipole correction. Spin is collinear, with a free moment. Each site and saddle is converged to 0.03 eV/Å on DFT's own forces, and each saddle's DFT curvature along its path is negative or nearly zero, unless a doubt says otherwise. Forces had an SCF tolerance of 1e-6 eV an atom, which is looser than the default. Each energy had the default, and the program's search for lower electronic states.", "PBEsol": "Converged in the same way at its own lattice constant (+0.1%), with a cutoff of 420 eV. Its points began at r²SCAN+rVV10's, and it had no search of its own for other sites or paths.", "RPBE": "Converged in the same way at its own lattice constant (+3.2%), with a cutoff of 420 eV. Its points began at r²SCAN+rVV10's, and it had no search of its own for other sites or paths.", "search": "The learned potential PET-MAD-S v1.6.0 and then PET-OMat-S v1.0.0, corrected to this case's 41 r²SCAN+rVV10 points, proposed the structures. From 9 unlike places it found 1 site and traced 2 paths between sites, and 5 exchanges with one surface atom, of which DFT followed the lowest if it came within about 0.6 eV of the hops. Every energy here is DFT's, but which sites a saddle joins, and the stability of each point in other directions, rest on that corrected potential.", "left_out": "The energies have no zero-point or thermal part, and no spin–orbit coupling. The cell is neutral, and the surface has no defects but those named."}, "known_errors": ["No measurement on a strained, capped, alloyed or partly covered metal was compared. Against 87 measured barriers on flat faces, mostly of metals, r²SCAN+rVV10's median error is 26% (0.08 eV), more often too high than too low, which misses our mark of 20%. Between cases that share an adatom or a substrate and differ by over 0.1 eV, it has the right order in 169 of 186 pairs, with a mean error of 47% of the mean difference. The measurements have errors too, and those of different laboratories sometimes differ severalfold. On the 67 that all three have, the median errors are 25% in r²SCAN+rVV10, 26% in PBEsol and 19% in RPBE.", "Against 26 measured adsorption energies of metal atoms, nearly all on metals, r²SCAN+rVV10's median error is 26% (0.53 eV; always guessing the measured median gives 15%), and it binds too strongly in 21. That misses our mark of 10%.", "A harder search from other starts, begun on another potential, was made for 24 random cases of this sort. It changed none of 31 barriers by over 0.03 eV, and 2 more had a value in only one of the searches. Rearranged structures are only met by chance, and it met one over 0.1 eV below the usual search's lowest in 1 of those cases. In one its lowest site was 1.6 eV (20%) higher.", "In 15 random cases on flat metals, two more layers with a finer k-mesh and more vacuum changed barriers by a mean of 0.01 eV (2% of their mean size) and at most 0.03 eV, and adsorption energies by a mean of 0.04 eV (1% or less of their mean size) and at most 0.14 eV. In 1 case the larger cell gave no barrier. In one more the two cells' lowest sites were unlike structures, 2.8 eV apart.", "In 11 random cases on flat metals, a wider cell changed barriers by a mean of 0.01 eV (3% of their mean size) and at most 0.07 eV, and adsorption energies by a mean of 0.04 eV (1% of their mean size) and at most 0.11 eV. In one more the two cells' lowest sites were unlike structures, 1.1 eV apart."], "meanings": "An adsorption energy is from the clean slab and the free atom, and is negative where the atom binds. A barrier for hopping is the highest saddle on the lowest route that was found from the adatom's lowest site to a copy of it, less that site's energy. A structure counts as rearranged, and not as a site, if an atom of the slab has left its place, or if the adatom lies over 2 Å below where it would touch the slab from above (by covalent radii).", "doubts": ["Some of these results are doubtful; see the notes after them."], "energies_eV": {"barrier for hopping, in the easiest direction": {"r²SCAN+rVV10": 0.624, "PBEsol": 0.784, "RPBE": 0.617}, "adsorption energy": {"r²SCAN+rVV10": -3.278, "PBEsol": -3.835, "RPBE": -2.715}, "energy after an exchange, from the adatom's lowest site": {"r²SCAN+rVV10": -1.156}, "adsorption energy in the rearranged structure": {"r²SCAN+rVV10": -4.996}}, "not_found": ["The barrier for exchange with a surface atom isn't given in r²SCAN+rVV10, PBEsol and RPBE, as a structure that it uses has a whole endless row of the surface slid along, which only so small a cell allows."], "agreement_between_methods": ["The barrier for hopping spans 0.167 eV among these 3 methods, or 25% of their mean size.", "The adsorption energy spans 1.120 eV among these 3 methods, or 34% of their mean size.", "They agree on the sign of each energy that more than one of them gives."], "rates_per_second": {"about": "At 25, 100, 250 and 400 °C, for crossing one copy of that saddle from the site that its barrier counts from, by transition-state theory with no tunnelling or recrossing. Every method takes r²SCAN+rVV10's prefactors, which treat the adatom alone, on a held slab, as a quantum harmonic oscillator. The prefactors haven't been checked against measurements, and an error of 0.1 eV in a barrier changes a rate 49-fold at 25 °C and 5.6-fold at 400 °C.", "hopping, in the easiest direction": {"prefactor": "3.4e12, 3.4e12, 3.4e12, 3.4e12 (from vibrations of 1.8, 2.4 and 3.2 THz at the site, and 1.2 and 3.5 THz across the saddle)", "r²SCAN+rVV10": "9.6e1, 1.3e4, 3.3e6, 7.2e7", "PBEsol": "1.9e-1, 8.7e1, 9.4e4, 4.5e6", "RPBE": "1.3e2, 1.6e4, 3.8e6, 8.1e7", "fastest_over_slowest": "6.7e2, 1.8e2, 41, 18"}}, "routes_in_r²SCAN+rVV10": {"barrier for hopping, in the easiest direction": "Routes of this height span the whole plane. On the corrected potential one of them has 2 moves, of 2.0 and 3.0 Å, and advances by (-5.0, 0.0) Å."}, "sites_and_saddles_in_r²SCAN+rVV10": {"lowest site": {"place": "0.4 Å from a fourfold hollow", "nearest_neighbours_A": "1 Cu at 2.46, 2 Cu at 2.56, 1 Ag at 2.74", "height_over_the_clean_slab's_outermost_atom_A": 1.55, "most_displaced_atom_of_the_slab": "Ag, by 0.17 Å", "adatom's_Bader_charge_e": 0.26, "adatom's_Hirshfeld_moment_muB": 3.57, "cell's_moment_muB": 4.35, "change_in_the_work_function_eV": -0.27, "atoms_around_the_adatom_A": "W 0.00 0.00 0.00; Cu -1.09 1.09 -1.92; Cu 1.49 0.94 -1.85; Cu -0.94 -1.49 -1.85; Ag 1.62 -1.63 -1.50; Cu 0.26 -0.26 -3.66; Ag 1.49 3.45 -1.53; Ag -3.46 -1.49 -1.53; Cu -3.56 1.02 -1.91; Cu -1.02 3.56 -1.91"}, "saddle of the hop": {"energy_over_the_lowest_site_eV": 0.624, "place": "the site atop an atom", "nearest_neighbours_A": "1 Cu at 2.38, 2 Ag at 2.95", "height_over_the_clean_slab's_outermost_atom_A": 1.7, "most_displaced_atom_of_the_slab": "Cu, by 0.31 Å", "adatom's_Bader_charge_e": 0.22, "adatom's_Hirshfeld_moment_muB": 4.1, "cell's_moment_muB": 4.64, "change_in_the_work_function_eV": -0.27, "adatom's_rough_share_of_the_motion_along_the_path": 0.92, "atoms_around_the_adatom_A": "W 0.00 0.00 0.00; Cu 0.00 0.00 -2.38; Ag 0.00 -2.46 -1.63; Ag 0.00 2.46 -1.63; Cu -2.44 0.00 -1.98; Cu 2.44 0.00 -1.98; Cu -2.51 -2.51 -2.04; Cu 2.51 -2.51 -2.04; Cu -2.51 2.52 -2.04; Cu 2.51 2.52 -2.04"}, "saddle of the exchange, whose barrier isn't given": {"energy_over_the_lowest_site_eV": 0.243, "nearest_neighbours_A": "1 Cu at 2.42, 1 Cu at 2.44", "height_over_the_clean_slab's_outermost_atom_A": 1.56, "most_displaced_atom_of_the_slab": "Cu, by 0.14 Å", "adatom's_Bader_charge_e": 0.24, "adatom's_Hirshfeld_moment_muB": 3.79, "cell's_moment_muB": 4.43, "change_in_the_work_function_eV": -0.27, "adatom's_rough_share_of_the_motion_along_the_path": 0.84, "atoms_around_the_adatom_A": "W 0.00 0.00 0.00; Cu -1.36 0.00 -2.01; Cu 1.34 0.00 -2.04; Ag 1.25 2.48 -1.44; Ag 1.25 -2.48 -1.44; Cu -1.25 -2.46 -1.84; Cu -1.25 2.46 -1.85; Cu 0.00 -1.27 -3.68; Cu 0.00 1.28 -3.68"}, "end of the exchange": {"energy_over_the_lowest_site_eV": -1.156, "place": "in the place of the atom that it pushed out", "nearest_neighbours_A": "1 Cu at 2.42, 1 Cu at 2.43, 1 Cu at 2.46, 1 Cu at 2.55, 1 Cu at 2.63, 1 Ag at 2.70, 1 Ag at 2.73, 2 Cu at 2.80, 1 Cu at 2.83", "height_over_the_clean_slab's_outermost_atom_A": -0.3, "most_displaced_atom_of_the_slab": "Cu, by 2.67 Å, with its neighbours 1 Cu at 2.42, 1 Cu at 2.43, 1 W at 2.46, 1 Ag at 2.64 Å", "adatom's_Bader_charge_e": 0.62, "adatom's_Hirshfeld_moment_muB": 0.0, "change_in_the_work_function_eV": -0.12, "atoms_around_the_adatom_A": "W 0.00 0.00 0.00; Cu -1.23 -0.68 -1.97; Cu 1.34 -0.69 -1.91; Cu 1.51 -0.53 1.87; Cu -2.44 0.75 0.04; Cu 2.53 0.73 0.07; Ag 0.06 2.66 0.47; Ag 0.06 -2.55 0.97; Cu -1.19 1.84 -1.75; Cu -2.22 -1.71 0.01; Cu 1.29 1.81 -1.75; Cu 2.43 -1.80 0.01; Cu 0.06 0.63 -3.60; Cu -1.14 -3.17 -1.72; Cu 1.30 -3.19 -1.74; Cu -2.39 3.25 -0.02; Cu 0.07 -1.95 -3.60; Cu 2.52 3.23 -0.03; Cu -3.70 -0.59 -1.74"}, "rearranged structure": {"energy_over_the_lowest_site_eV": -1.719, "nearest_neighbours_A": "1 Cu at 2.47, 1 Cu at 2.49, 1 Cu at 2.52, 1 Cu at 2.54, 2 Cu at 2.58, 1 Cu at 2.59, 2 Cu at 2.60", "height_over_the_clean_slab's_outermost_atom_A": -0.24, "most_displaced_atom_of_the_slab": "Cu, by 4.39 Å, with its neighbours 1 Cu at 2.42, 1 Cu at 2.43, 1 Cu at 2.44, 1 W at 2.47 Å", "adatom's_Bader_charge_e": 0.54, "adatom's_Hirshfeld_moment_muB": 1.12, "cell's_moment_muB": 1.78, "change_in_the_work_function_eV": -0.07, "atoms_around_the_adatom_A": "W 0.00 0.00 0.00; Cu 1.31 -1.31 1.63; Cu -2.49 0.06 -0.12; Cu 2.52 -0.03 -0.05; Cu 0.00 2.54 -0.11; Cu -1.25 -1.29 -1.84; Cu 1.27 1.24 -1.87; Cu 1.26 -1.27 -1.87; Cu 0.08 -2.59 -0.03; Cu -1.25 1.25 -1.90; Cu 2.49 2.40 -0.07; Cu -2.49 2.41 -0.10; Ag -2.50 -2.43 0.28; Cu 2.55 -2.49 -0.09; Cu 0.00 -0.02 -3.65"}}, "clean_surface": {"work_function_eV": {"r²SCAN+rVV10": 4.53, "PBEsol": 4.59, "RPBE": 4.24}, "top_layer's_d_band_centre_from_the_Fermi_level_eV": {"r²SCAN+rVV10": {"Ag": -4.59, "Cu": -2.55}}}, "free_atom": {"moment_muB": {"r²SCAN+rVV10": 6.0, "PBEsol": 6.0, "RPBE": 6.0}, "note": "Each is that method's lowest state, while the real atom has 4 unpaired electrons (by ASE's table)."}, "notes_on_the_results": {"doubts": ["The search in r²SCAN+rVV10 ended with a site or path that DFT hadn't converged and that might change a barrier.", "The search met a structure in which the atom has gone beneath the surface, or displaced or reacted with its atoms, and which is 1.72 eV lower in r²SCAN+rVV10. So any barriers are those of a metastable adatom, and the barrier to that structure, which wasn't calculated, may be lower."]}, "run_times": ["r²SCAN+rVV10 relaxation of a bulk metal in the DFT code (1 atoms): 8 s on 8 vCPUs (AMD EPYC).", "r²SCAN+rVV10 relaxation of a clean slab (80 atoms): 555 s on 16 vCPUs (AMD EPYC).", "search for sites and paths on the learned potential PET-MAD-S v1.6.0 (81 atoms): 531 s on 8 vCPUs (Intel Xeon).", "r²SCAN+rVV10 single points that steer the search in the DFT code, 8 runs (81 atoms): 110 to 533 s each on 16 vCPUs (AMD EPYC, Intel Xeon).", "search for sites and paths on the learned potential PET-OMat-S v1.0.0, corrected to the DFT points so far, 7 runs (81 atoms): 364 to 546 s each on 8 vCPUs (AMD EPYC).", "r²SCAN+rVV10 points that settle a minimum, and its search for lower states, in the DFT code, 4 runs (81 atoms): 617 to 2,523 s each on 16 vCPUs (AMD EPYC, Intel Xeon).", "r²SCAN+rVV10 points that settle a saddle, and its search for lower states, in the DFT code, 5 runs (81 atoms): 804 to 2,366 s each on 16 vCPUs (AMD EPYC, Intel Xeon).", "r²SCAN+rVV10 single point of a clean slab, with the search for lower states, in the DFT code (80 atoms): 539 s on 16 vCPUs (AMD EPYC).", "r²SCAN+rVV10 states of a free atom in the DFT code (1 atoms): 31 s on 8 vCPUs (AMD EPYC).", "r²SCAN+rVV10 single points for the adatom's vibrations in the DFT code, 2 runs (81 atoms): 660 to 728 s each on 16 vCPUs (Intel Xeon).", "PBEsol relaxation of a bulk metal in the DFT code (1 atoms): 7 s on 8 vCPUs (AMD EPYC).", "PBEsol relaxation of a clean slab, 2 runs (80 atoms): 27 to 384 s each on 16 vCPUs (AMD EPYC).", "PBEsol single point of a clean slab, with the search for lower states, in the DFT code (80 atoms): 364 s on 16 vCPUs (AMD EPYC).", "PBEsol states of a free atom in the DFT code (1 atoms): 13 s on 8 vCPUs (AMD EPYC).", "PBEsol points that settle a minimum, and its search for lower states, in the DFT code (81 atoms): 281 s on 16 vCPUs (AMD EPYC).", "PBEsol points that settle a saddle, and its search for lower states, in the DFT code, 2 runs (81 atoms): 883 to 1,208 s each on 16 vCPUs (Intel Xeon).", "RPBE relaxation of a bulk metal in the DFT code (1 atoms): 6 s on 8 vCPUs (AMD EPYC).", "RPBE relaxation of a clean slab, 2 runs (80 atoms): 27 to 436 s each on 16 vCPUs (AMD EPYC).", "RPBE single point of a clean slab, with the search for lower states, in the DFT code (80 atoms): 359 s on 16 vCPUs (AMD EPYC).", "RPBE states of a free atom in the DFT code (1 atoms): 13 s on 8 vCPUs (AMD EPYC).", "RPBE points that settle a minimum, and its search for lower states, in the DFT code (81 atoms): 967 s on 16 vCPUs (Intel Xeon).", "RPBE points that settle a saddle, and its search for lower states, in the DFT code, 2 runs (81 atoms): 922 to 1,320 s each on 16 vCPUs (Intel Xeon).", "r²SCAN+rVV10 points that settle a saddle, and its search for lower states, in the DFT code (81 atoms): 55 s on one H100.", "PBEsol points that settle a saddle, and its search for lower states, in the DFT code (81 atoms): 36 s on one H100.", "RPBE points that settle a saddle, and its search for lower states, in the DFT code (81 atoms): 38 s on one H100."]}